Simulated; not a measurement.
{"material": "amorphous Al₅₃Y₂₄Hf₂₃ oxide", "family": "amorphous high-κ oxides", "design": {"base": "Al", "second": "Hf", "second_percent": 23, "third": "Y", "third_percent": 24, "fourth": null, "fourth_percent": 0, "nitrogen": 0}, "nominal_atomic_percent": {"Al": 20.27, "Hf": 8.8, "O": 61.76, "Y": 9.18}, "method": "One cell of this glass, which learned potentials quenched from the melt and DFT then relaxed. One cell's values scatter about the glass's. Springs kept the hot anions from pairing. So fast a quench leaves more disorder than a real glass has, and the composition may really crystallise or unmix. VASP then calculated the cells in r²SCAN+rVV10 at one k-point, without spin. A cell counts as relaxed if no force is over 0.15 eV/Å. A learned potential proposes how the ions follow a strain or a field, and directions in which it slides are pinned. That can leave one cell's modulus a fifth too high. The moduli are Voigt's averages, an upper bound. Neighbours are counted within 1.32 times the cation's usual distance to its three nearest anions, and their means are over the cations. The mean bond length averages each kind of bond's median. The formation energy is from the elements' crystals and molecules, whose runs had their own cutoff and k-meshes, with no correction. The electrons' responses are plain r²SCAN's. The spectrum is of independent electrons on a finer mesh, with the empty bands raised by HSE06's shift. Tauc's line is fitted where α is 30,000 to 200,000 per cm, and no gap is given where it ends well below the cells' lowest transitions. The index is at 633 nm, from ε∞ in a finite field, with that spectrum's dispersion.", "check_against_measurements": {"summary": "Against measurements on dense films and bulk glasses of oxides and oxynitrides, this method's mean error, and its root-mean-square error in a change, were: density 1% low and 5% (45 cases); Young's modulus 18% low and 21% (29 cases); index 1% high and 3% (34 cases); dielectric constant κ 3% low and 37% (76 cases); Tauc gap 13% low and 23% (31 cases, and 1 with no value). Over amorphous materials of all sorts, they were 1% high and 2% for 50 bond lengths, and 1% high and 13% for 53 coordination numbers. No formation energy or thermal conductivity was compared.", "properties": {"density": {"bar": "met", "least_change_taken_as_resolved": "12%"}, "Young's modulus": {"bar": "missed, with an error in a change of 21% (23% among films), against a bar of 11% and 64% for predicting no change", "least_change_taken_as_resolved": "26%"}, "refractive index": {"bar": "missed, with an error in a change of 4.1% among films, against a bar of 3.5% and 19% for predicting no change", "least_change_taken_as_resolved": "7%"}, "dielectric constant κ": {"bar": "missed, with an error in a change of 37% (45% among films), against a bar of 15% and 90% for predicting no change", "least_change_taken_as_resolved": "57%"}, "Tauc gap": {"bar": "missed, with an error in a change of 23%, against a bar of 9% and 39% for predicting no change", "least_change_taken_as_resolved": "26%"}, "mean bond length": {"bar": "missed, with an error in a change of 2.7% among films, against a bar of 2% and 22% for predicting no change", "least_change_taken_as_resolved": "4%"}, "mean coordination number": {"bar": "missed, with an error in a change of 13% (15% among films), against a bar of 10% and 69% for predicting no change", "least_change_taken_as_resolved": "17%"}}}, "atoms_in_the_cell": {"Al": 20, "Hf": 9, "O": 63, "Y": 10}, "density_g_per_cm3": 5.276, "youngs_modulus_gpa": 125.555, "mean_coordination": 5.256, "mean_bond_length_angstrom": 2.02, "formation_energy_ev_per_atom": -3.517, "static_dielectric_constant": 13.268, "refractive_index": 1.847, "tauc_gap_ev": 5.796, "bulk_modulus_gpa": 98.965, "shear_modulus_gpa": 48.719, "electronic_dielectric_constant": 3.335, "hse06_gap_between_levels_at_gamma_ev": 5.307, "failures": [], "structure_from_the_learned_potential": {"cubic_cell_side_angstrom": 10.831, "positions_angstrom": {"Al": [[7.578, 3.06, 2.242], [10.305, 9.766, 2.908], [10.566, 3.988, 2.327], [0.125, 7.133, 2.57], [5.253, 0.902, 7.024], [0.596, 9.158, 10.663], [4.591, 9.189, 2.563], [7.156, 10.266, 1.69], [9.218, 7.288, 0.171], [3.06, 5.491, 6.698], [6.082, 1.187, 4.455], [5.132, 5.772, 4.412], [2.026, 0.311, 1.807], [8.677, 10.129, 9.841], [5.335, 4.478, 1.725], [6.009, 5.875, 7.14], [5.868, 8.614, 5.321], [4.566, 1.308, 2.142], [6.243, 7.465, 0.497], [9.21, 8.81, 5.157]], "Hf": [[3.333, 0.035, 4.987], [9.313, 1.506, 7.652], [2.437, 7.738, 4.139], [0.961, 5.944, 9.328], [7.573, 3.491, 5.709], [3.11, 6.176, 1.192], [8.057, 6.285, 3.238], [4.067, 7.481, 8.68], [2.194, 3.303, 0.003]], "O": [[4.348, 4.786, 3.19], [5.994, 8.925, 1.499], [1.015, 6.897, 5.355], [1.979, 4.139, 8.979], [5.981, 4.869, 5.693], [0.263, 1.044, 6.928], [9.877, 5.917, 10.211], [3.444, 10.566, 2.741], [9.945, 2.341, 9.278], [0.445, 3.08, 0.978], [2.2, 6.644, 7.711], [6.1, 0.188, 2.911], [9.463, 2.754, 5.876], [7.002, 4.72, 2.508], [2.813, 1.958, 1.743], [1.696, 6.251, 2.792], [7.829, 7.01, 1.199], [9.927, 5.635, 2.383], [3.205, 9.171, 8.21], [6.312, 7.059, 4.091], [4.83, 0.564, 0.532], [2.153, 9.367, 5.444], [3.836, 4.212, 0.683], [2.01, 10.049, 0.4], [5.446, 10.562, 5.652], [8.805, 10.167, 2.108], [6.215, 1.992, 6.084], [0.595, 3.717, 3.85], [7.514, 5.914, 7.989], [7.273, 2.419, 3.951], [4.452, 1.763, 3.965], [5.75, 7.887, 9.684], [5.26, 6.134, 1.019], [1.465, 5.287, 0.365], [10.577, 8.056, 1.023], [3.509, 1.084, 6.777], [5.435, 0.748, 8.706], [7.993, 3.051, 0.351], [9.424, 7.827, 3.645], [3.515, 7.861, 2.247], [0.909, 8.7, 3.115], [7.549, 8.959, 5.584], [4.41, 8.864, 4.318], [2.985, 7.09, 10.269], [3.676, 6.341, 5.236], [2.267, 4.052, 6.078], [9.935, 10.293, 4.591], [7.601, 0.216, 0.091], [5.678, 7.656, 6.864], [9.759, 8.203, 6.704], [0.609, 8.073, 9.287], [7.787, 3.016, 7.76], [8.613, 5.176, 4.879], [0.353, 0.436, 2.328], [10.561, 5.056, 7.839], [10.298, 10.479, 10.343], [4.455, 5.528, 7.846], [9.319, 2.718, 2.572], [8.382, 10.612, 8.184], [8.471, 8.417, 9.879], [5.786, 2.69, 1.657], [1.914, 1.368, 4.576], [2.423, 1.67, 9.619]], "Y": [[10.736, 5.077, 5.67], [9.789, 1.52, 0.646], [2.761, 3.3, 3.954], [7.819, 8.158, 7.762], [3.582, 10.721, 9.709], [8.828, 4.383, 9.142], [1.865, 2.355, 7.597], [6.28, 1.841, 10.358], [1.068, 8.483, 7.127], [10.608, 1.536, 4.431]]}}, "structure_relaxed_by_dft": {"cubic_cell_side_angstrom": 10.837, "positions_angstrom": {"Al": [[7.583, 3.067, 2.243], [10.311, 9.771, 2.908], [10.573, 3.992, 2.32], [0.127, 7.133, 2.574], [5.251, 0.908, 7.029], [0.599, 9.159, 10.672], [4.593, 9.196, 2.565], [7.158, 10.277, 1.694], [9.222, 7.288, 0.171], [3.055, 5.498, 6.697], [6.086, 1.198, 4.456], [5.136, 5.782, 4.412], [2.029, 0.309, 1.811], [8.673, 10.131, 9.852], [5.344, 4.479, 1.724], [6.012, 5.876, 7.142], [5.869, 8.625, 5.324], [4.572, 1.313, 2.147], [6.242, 7.478, 0.503], [9.216, 8.817, 5.162]], "Hf": [[3.339, 0.041, 4.991], [9.313, 1.506, 7.649], [2.442, 7.745, 4.143], [0.974, 5.95, 9.349], [7.578, 3.494, 5.708], [3.118, 6.172, 1.199], [8.059, 6.294, 3.237], [4.068, 7.476, 8.676], [2.199, 3.299, 0.01]], "O": [[4.35, 4.805, 3.183], [5.995, 8.935, 1.504], [1.025, 6.898, 5.36], [1.996, 4.148, 8.993], [5.985, 4.874, 5.69], [0.26, 1.037, 6.924], [9.891, 5.92, 10.216], [3.445, 10.574, 2.745], [9.95, 2.33, 9.28], [0.439, 3.077, 0.968], [2.203, 6.649, 7.716], [6.098, 0.198, 2.912], [9.474, 2.757, 5.879], [7.007, 4.726, 2.507], [2.812, 1.957, 1.743], [1.698, 6.253, 2.794], [7.831, 7.016, 1.2], [9.928, 5.638, 2.38], [3.207, 9.171, 8.214], [6.314, 7.07, 4.087], [4.836, 0.571, 0.535], [2.162, 9.37, 5.443], [3.845, 4.205, 0.686], [2.015, 10.056, 0.401], [5.443, 10.566, 5.664], [8.803, 10.149, 2.118], [6.217, 1.995, 6.09], [0.593, 3.719, 3.842], [7.512, 5.913, 8.003], [7.278, 2.431, 3.956], [4.454, 1.77, 3.966], [5.733, 7.905, 9.7], [5.27, 6.13, 1.007], [1.466, 5.279, 0.385], [10.584, 8.056, 1.023], [3.508, 1.1, 6.777], [5.434, 0.756, 8.711], [7.99, 3.058, 0.351], [9.434, 7.82, 3.66], [3.527, 7.861, 2.247], [0.909, 8.703, 3.119], [7.552, 8.966, 5.584], [4.416, 8.874, 4.319], [2.982, 7.063, 10.266], [3.684, 6.349, 5.244], [2.26, 4.06, 6.08], [9.947, 10.294, 4.594], [7.606, 0.223, 0.098], [5.679, 7.657, 6.868], [9.762, 8.204, 6.71], [0.621, 8.076, 9.295], [7.8, 3.018, 7.757], [8.608, 5.176, 4.877], [0.353, 0.433, 2.324], [10.584, 5.044, 7.846], [10.297, 10.475, 10.358], [4.457, 5.522, 7.846], [9.322, 2.724, 2.568], [8.385, 10.62, 8.195], [8.472, 8.416, 9.883], [5.789, 2.692, 1.671], [1.915, 1.373, 4.571], [2.432, 1.672, 9.623]], "Y": [[10.738, 5.074, 5.669], [9.788, 1.523, 0.644], [2.755, 3.312, 3.955], [7.831, 8.159, 7.764], [3.592, 10.72, 9.716], [8.841, 4.381, 9.152], [1.852, 2.369, 7.608], [6.279, 1.854, 10.356], [1.07, 8.488, 7.125], [10.614, 1.54, 4.428]]}}, "run_times": ["melt and quench on the learned potential PET-MAD-S 1.6 (with VASP's single points, to correct its pressure), 6 runs (102 atoms): 3,883 to 7,679 s each on 4 vCPUs (AMD EPYC, Intel Xeon).", "r²SCAN+rVV10 relaxation in VASP, 6 runs (102 atoms): 273 to 549 s each on 16 vCPUs (AMD EPYC, Intel Xeon).", "r²SCAN response to a field in VASP, 4 runs (102 atoms): 804 to 1,636 s each on 16 vCPUs (AMD EPYC).", "r²SCAN+rVV10 force constants in VASP, 4 runs (102 atoms): 471 to 1,044 s each on 16 vCPUs (AMD EPYC, Intel Xeon).", "r²SCAN+rVV10 elastic constants in VASP, 6 runs (102 atoms): 688 to 1,534 s each on 16 vCPUs (AMD EPYC, Intel Xeon).", "HSE06 levels in VASP, 4 runs (102 atoms): 142 to 356 s each on 16 vCPUs (AMD EPYC).", "r²SCAN optical spectrum in VASP, 4 runs (102 atoms): 452 to 703 s each on 16 vCPUs (AMD EPYC, Intel Xeon)."]}